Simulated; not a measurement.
{"formula": "Ba3Sr4O7", "space_group": "Immm", "property": "phonon spectrum", "method": {"name": "harmonic phonons by finite displacements in r²SCAN", "program": "The DFT code for the forces and phonopy 4.13 for the interpolation, with our own scripts for the force constants and sums", "known_error": "In our tests of r²SCAN on insulators without moments, the highest optical frequency at Γ, without any longitudinal shift, was typically 1.3% from the measured one (91 crystals) and the entropy at 298 K 1.2% (62), with nine in ten within about 6 and 4%, but one soft polar mode was 30% too low."}, "notes": ["The force constants are from frozen waves at 12 distinct wavevectors, on a superlattice that is at least 13 Å across.", "The LO–TO splitting is from Born charges and ε∞ found by perturbation theory with r²SCAN.", "The optical frequencies at Γ are without the shift of the longitudinal modes.", "The sums over the modes are given whether or not the crystal survives to each temperature, and leave out anharmonicity and thermal expansion.", "An instability between the calculated wavevectors could be missed, as could a weak one to a uniform strain.", "The Debye temperature is that of a Debye spectrum with the same mean frequency, and can lie far from the usual one, which rests on the sound waves.", "The dispersion's lines are in the reciprocal axes of the conventional cell, and run from Γ up to the wave that doubles the primitive cell. At ζ = 0 the longitudinal modes have their shift for that direction.", "Wavevectors q are in the reciprocal axes of the conventional cell.", "The remaining notes are on the crystal's structure and ground state.", "The gap in r²SCAN is typically 20 to 30% too narrow, by our tests."], "structure": {"cell": {"a": 3.763, "b": 5.336, "c": 26.466}, "sites": [["Ba", "2a", 0, 0, 0], ["Ba", "4i", 0, 0, 0.1451], ["Sr", "4i", 0, 0, 0.2852], ["Sr", "4i", 0, 0, 0.4282], ["O", "2d", 0.5, 0, 0.5], ["O", "4j", 0.5, 0, 0.0735], ["O", "4j", 0.5, 0, 0.2221], ["O", "4j", 0.5, 0, 0.3597]], "relaxed_in": "r²SCAN", "starting_structure": "a calculated one from the Materials Project"}, "values": {"has_imaginary_modes": false, "highest_frequency_cm-1": 451, "optical_frequencies_at_gamma_cm-1": [55, 57, 63, 68, 80, 85, 88, 105, 105, 110, 115, 119, 119, 120, 121, 126, 135, 137, 149, 149, 154, 164, 168, 168, 177, 226, 240, 249, 250, 253, 262, 263, 276, 279, 282, 337, 368, 429, 441], "highest_longitudinal_frequency_at_gamma_cm-1": 451, "frequencies_at_zone_boundary_cm-1": {"q = (0, 0, 1)": [32, 34, 34, 36, 60, 64, 68, 74, 85, 88, 91, 102, 107, 113, 114, 114, 120, 131, 136, 138, 140, 146, 157, 166, 168, 169, 170, 184, 227, 246, 249, 268, 270, 272, 278, 280, 296, 306, 375, 426, 439, 450], "q = (0, 1/2, 1/2)": [63, 67, 68, 72, 74, 78, 82, 84, 85, 86, 91, 91, 94, 94, 125, 133, 138, 151, 152, 165, 166, 178, 178, 182, 182, 195, 195, 224, 230, 239, 253, 262, 272, 279, 284, 338, 362, 384, 385, 438, 440, 446], "q = (1/2, 0, 1/2)": [76, 85, 86, 86, 91, 91, 95, 97, 105, 107, 110, 111, 112, 114, 138, 141, 143, 144, 149, 158, 159, 162, 171, 189, 189, 196, 200, 214, 215, 235, 246, 250, 256, 262, 264, 276, 285, 285, 324, 340, 380, 401], "q = (1/2, 1/2, 0)": [76, 81, 84, 84, 91, 92, 95, 102, 107, 112, 116, 120, 131, 136, 137, 143, 158, 166, 179, 183, 186, 192, 201, 214, 214, 217, 227, 236, 238, 240, 255, 256, 272, 281, 284, 295, 326, 348, 356, 381, 410, 433]}, "dispersion_cm-1": {"(ζ, 0, 0)": {"ζ = 0": [0, 0, 0, 55, 57, 63, 68, 80, 88, 98, 105, 105, 109, 115, 119, 119, 121, 126, 135, 137, 149, 149, 152, 154, 168, 168, 177, 185, 240, 249, 250, 253, 259, 263, 276, 279, 282, 337, 368, 429, 441, 444], "ζ = 1/2": [76, 85, 86, 86, 90, 91, 95, 97, 104, 107, 109, 111, 112, 114, 138, 141, 143, 144, 149, 158, 159, 162, 171, 189, 189, 198, 199, 212, 215, 234, 246, 250, 257, 262, 265, 273, 281, 297, 314, 345, 379, 402], "ζ = 1": [32, 34, 34, 36, 60, 64, 68, 74, 85, 88, 91, 102, 107, 113, 114, 114, 120, 131, 136, 138, 140, 146, 157, 166, 168, 169, 170, 184, 227, 246, 249, 268, 270, 272, 278, 280, 296, 306, 375, 426, 439, 450]}, "(0, ζ, 0)": {"ζ = 0": [0, 0, 0, 55, 57, 63, 69, 80, 85, 88, 105, 109, 115, 119, 119, 119, 121, 126, 135, 137, 149, 149, 154, 159, 164, 168, 177, 226, 229, 240, 249, 250, 253, 262, 266, 276, 282, 337, 368, 429, 441, 451], "ζ = 1/2": [63, 66, 68, 72, 74, 78, 82, 84, 85, 86, 91, 91, 94, 94, 125, 136, 138, 142, 163, 165, 166, 168, 182, 182, 183, 193, 197, 224, 230, 239, 253, 263, 272, 279, 284, 338, 362, 384, 385, 438, 440, 446], "ζ = 1": [32, 34, 34, 36, 60, 64, 68, 74, 85, 88, 91, 102, 107, 113, 114, 114, 120, 131, 136, 138, 140, 146, 157, 166, 168, 169, 170, 184, 227, 246, 249, 268, 270, 272, 278, 280, 296, 306, 375, 426, 439, 450]}, "(0, 0, ζ)": {"ζ = 0": [0, 0, 0, 55, 57, 63, 68, 80, 85, 88, 105, 105, 113, 115, 119, 119, 119, 125, 126, 135, 137, 149, 150, 164, 168, 168, 177, 221, 226, 240, 250, 253, 262, 263, 276, 279, 282, 336, 368, 429, 436, 451], "ζ = 1/2": [17, 18, 32, 46, 50, 64, 77, 80, 85, 88, 89, 106, 110, 114, 115, 120, 121, 125, 128, 138, 145, 147, 150, 165, 168, 169, 175, 197, 227, 249, 250, 265, 267, 269, 273, 280, 281, 326, 372, 428, 438, 451], "ζ = 1": [32, 34, 34, 36, 60, 64, 68, 74, 85, 88, 91, 102, 107, 113, 114, 114, 120, 131, 136, 138, 140, 146, 157, 166, 168, 169, 170, 184, 227, 246, 249, 268, 270, 272, 278, 280, 296, 306, 375, 426, 439, 450]}}, "density_of_states": {"bin_width_cm-1": 25, "percent_of_modes": [0, 1, 6, 15, 11, 9, 12, 7, 6, 6, 8, 5, 2, 3, 2, 2, 2, 3]}, "mean_frequency_cm-1": 190, "mean_frequency_by_element_cm-1": {"Ba": 106, "Sr": 129, "O": 262}, "debye_temperature_of_the_mean_frequency_K": 365, "widest_gap_cm-1": 0, "zero_point_energy_meV_per_atom": 35.4, "vibrational_free_energy_meV_per_atom": {"50 K": 35, "100 K": 31, "200 K": 14, "298 K": -14, "600 K": -142, "1000 K": -371}, "vibrational_entropy_J_per_K_mol_atoms": {"50 K": 3.1, "100 K": 10.4, "200 K": 22.9, "298 K": 31.7, "600 K": 48.4, "1000 K": 60.9}, "isochoric_heat_capacity_J_per_K_mol_atoms": {"50 K": 6.7, "100 K": 14.5, "200 K": 20.9, "298 K": 22.9, "600 K": 24.4, "1000 K": 24.7}, "isochoric_specific_heat_at_298_K_J_per_g_K": 0.367, "mean_on_site_force_constant_N_per_m": {"Ba": 108, "Sr": 99, "O": 72}, "rms_displacement_along_one_axis_at_298_K_Å": {"Ba": 0.086, "Sr": 0.089, "O": 0.105}, "rms_displacement_along_one_axis_at_0_K_Å": {"Ba": 0.037, "Sr": 0.041, "O": 0.068}, "rms_displacement_by_axis_at_298_K_Å": {"Ba": {"a": 0.088, "b": 0.084, "c": 0.088}, "Sr": {"a": 0.087, "b": 0.092, "c": 0.086}, "O": {"a": 0.104, "b": 0.108, "c": 0.103}}}, "ground_state": {"method": "r²SCAN", "program": "dft", "energy_above_hull_meV_per_atom": 36, "magnetic_order": "none"}, "notes_on_the_results": {"notes": ["The zone's boundary is listed only where a wave doubles the cell. The softest mode there has 56% of its kinetic energy on Ba and 36% on Sr, and moves the atoms mostly along b.", "The spectrum has no gap wider than 6 cm⁻¹."]}, "run_times": {"this_property": ["r²SCAN single point (14 atoms, 128 k-points): 23 s on 4 vCPUs (AMD EPYC).", "r²SCAN single point, 136 runs: from 9 s (14 atoms, 128 k-points) to 64 s (28 atoms, 64 k-points) on 16 vCPUs (AMD EPYC), summing to 79 min.", "r²SCAN DFPT permittivity and Born charges with their ground state (14 atoms, 49 k-points, further k-points of its own for the field's response): 28 s on 4 vCPUs (AMD EPYC 9R45).", "phonopy, phonon spectrum and thermal properties from given force constants (14 atoms): 5 s on 4 vCPUs (AMD EPYC).", "phonopy, phonon density of states from given force constants (14 atoms): 3 s on 4 vCPUs (AMD EPYC).", "phonopy, phonon dispersion from given force constants (14 atoms): 2 s on 4 vCPUs (AMD EPYC).", "Together these used 21 vCPU-hours."]}}